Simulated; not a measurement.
{"formula": "Ba3Ga3N5", "space_group": "C2/c", "property": "dielectric response", "method": {"name": "r²SCAN perturbation theory, at 0 K", "program": "dft", "known_error": "In our tests against measurements, in r²SCAN, electronic permittivities of main-group and closed-shell compounds were typically 4% too high (65 crystals), and static ones from 20 to 40 were 16% off (20, mostly measured at room temperature)."}, "notes": ["The indices and the reflectance, at normal incidence, hold well below the gap and above the vibrations, and the polarisability is by Clausius and Mossotti's relation. A single permittivity is a mean over directions, and the single index and the reflectance follow from the mean electronic permittivity. The principal indices are listed lowest first, and the birefringence is their spread.", "Tensors have x along a and y in the plane of a and b, and a Born tensor is that of the atom at its site's listed position, with a row for each direction of the field. An element's sites are numbered in the structure's order.", "The listed frequencies are harmonic, at Γ and transverse, with each degenerate set given once. Stability away from Γ wasn't calculated.", "The remaining notes are on the crystal's structure and ground state.", "The gap in r²SCAN is typically 20 to 30% too narrow, by our tests."], "caution": "The crystal's structure or ground state is in some doubt; see the notes after the results.", "values": {"static_permittivity": 24.1, "electronic_permittivity": 6.04, "ionic_permittivity": 18.0, "refractive_index": 2.46, "principal_refractive_indices": [2.404, 2.465, 2.502], "birefringence": 0.098, "reflectance_below_the_gap": 0.178, "electronic_polarisability_Å3_per_formula_unit": 28.7, "static_permittivity_tensor": [[20.1, 0, -0.6], [0, 32.8, 0], [-0.6, 0, 19.3]], "electronic_permittivity_tensor": [[6.07, 0, 0.01], [0, 6.26, 0], [0.01, 0, 5.78]], "born_charges_e": [{"site": "Ba1", "mean": 2.78, "tensor": [[1.77, 0, -0.12], [0, 2.83, 0], [-0.12, 0, 3.74]]}, {"site": "Ba2", "mean": 2.78, "tensor": [[2.33, 0, -0.55], [0, 2.62, 0], [-0.5, 0, 3.39]]}, {"site": "Ba3", "mean": 2.87, "tensor": [[3.3, -0.03, 0.21], [0.01, 2.62, -0.45], [0.15, -0.52, 2.7]]}, {"site": "Ba4", "mean": 2.74, "tensor": [[3.01, -0.1, 0.06], [0.03, 2.57, -0.13], [0.06, -0.29, 2.65]]}, {"site": "Ga1", "mean": 2.28, "tensor": [[2.6, 0.07, 0.12], [0.17, 2.98, -0.33], [0.05, -0.18, 1.27]]}, {"site": "Ga2", "mean": 2.14, "tensor": [[2.31, -0.07, 0.23], [-0.19, 2.64, 0.42], [0.24, 0.4, 1.47]]}, {"site": "Ga3", "mean": 2.21, "tensor": [[1.71, -0.07, -0.1], [0.02, 3.08, 0.2], [-0.11, 0.24, 1.83]]}, {"site": "N1", "mean": -3.0, "tensor": [[-3.06, 0.24, -0.13], [0.32, -3.16, -0.05], [-0.09, -0.02, -2.78]]}, {"site": "N2", "mean": -2.91, "tensor": [[-2.94, -0.25, 0.11], [-0.36, -3.02, -0.22], [0.2, -0.15, -2.77]]}, {"site": "N3", "mean": -2.92, "tensor": [[-2.99, -0.02, 0.03], [0.03, -3.6, -0.55], [-0.11, -0.37, -2.16]]}, {"site": "N4", "mean": -3.15, "tensor": [[-3.48, 0.05, 0.11], [0.13, -3.5, -0.31], [0.1, -0.13, -2.48]]}, {"site": "N5", "mean": -3.04, "tensor": [[-2.5, -0.13, -0.3], [-0.15, -3.34, -0.04], [-0.19, 0, -3.29]]}], "infrared_active_frequencies_cm-1": [28, 43, 61, 61, 71, 71, 75, 82, 83, 85, 95, 99, 102, 109, 112, 114, 114, 129, 133, 144, 146, 149, 160, 164, 168, 173, 180, 187, 188, 234, 238, 243, 244, 262, 269, 291, 295, 326, 327, 373, 381, 400, 404, 421, 428, 436, 441, 450, 474, 479, 488, 490, 509, 511, 519, 524, 542, 567, 581, 615, 626, 653, 653], "permittivity_that_each_adds": [0.38, 5.73, 0.02, 0.28, 0.01, 0.15, 0.02, 0.04, 0.08, 0.72, 0.02, 0.1, 0.72, 0.47, 0.15, 0.18, 0.75, 0.0, 1.27, 1.65, 0.01, 0.05, 0.0, 0.41, 0.0, 0.06, 0.0, 0.0, 0.25, 0.03, 0.0, 0.03, 0.0, 0.09, 0.01, 0.01, 0.04, 0.24, 0.06, 0.17, 0.07, 0.33, 0.24, 0.64, 1.31, 0.2, 0.08, 0.13, 0.02, 0.19, 0.0, 0.35, 0.0, 0.04, 0.0, 0.05, 0.03, 0.01, 0.0, 0.03, 0.01, 0.07, 0.01], "other_optical_frequencies_cm-1": [48, 49, 65, 71, 72, 77, 82, 83, 88, 93, 98, 102, 104, 104, 111, 112, 115, 127, 132, 135, 140, 143, 166, 167, 170, 170, 181, 184, 208, 221, 224, 227, 238, 243, 259, 260, 266, 272, 277, 279, 308, 325, 379, 391, 414, 414, 432, 441, 447, 458, 469, 473, 478, 481, 519, 526, 536, 550, 558, 567, 586, 589, 617, 618, 653, 655], "highest_polar_longitudinal_frequency_cm-1": 682}, "structure": {"cell": {"a": 16.783, "b": 8.334, "c": 11.65, "beta": 109.8}, "sites": [["Ba", "4e", 0, 0.1554, 0.25], ["Ba", "4e", 0, 0.6617, 0.25], ["Ba", "8f", 0.189, 0.4098, 0.3842], ["Ba", "8f", 0.206, 0.1248, 0.8374], ["Ga", "8f", 0.0793, 0.0675, 0.9983], ["Ga", "8f", 0.0796, 0.4356, 0.0568], ["Ga", "8f", 0.0977, 0.2449, 0.5496], ["N", "8f", 0.0302, 0.3987, 0.421], ["N", "8f", 0.0446, 0.0743, 0.617], ["N", "8f", 0.137, 0.2682, 0.0032], ["N", "8f", 0.1514, 0.1032, 0.4612], ["N", "8f", 0.1564, 0.4078, 0.6734]], "relaxed_in": "r²SCAN", "starting_structure": "a measured one from the Crystallography Open Database"}, "ground_state": {"method": "r²SCAN", "program": "dft", "energy_above_hull_meV_per_atom": 8, "magnetic_order": "none"}, "notes_on_the_results": {"notes": ["Of the 18.0 that the ions add to the mean permittivity, 5.73 comes from the vibration at 43 cm⁻¹ (kinetic energy 73% Ba and 20% Ga) and 1.65 from that at 144 cm⁻¹ (41% Ga, 35% Ba and 24% N). The lowest vibration that adds 0.1 or more is at 28 cm⁻¹ (98% Ba), and adds 0.38. The polar vibrations' mean frequency, weighted by what each adds and taken over inverse squares, is 66 cm⁻¹.", "The lowest optical vibration's kinetic energy is 98% Ba, and the highest one's 93% N.", "The structure's symmetry forbids piezoelectricity.", "The remaining notes are on the crystal's structure and ground state.", "Learned potentials relaxed some other structures of this formula and put them higher, and DFT didn't calculate them, so one may still be lower."]}, "run_times": {"this_property": ["r²SCAN DFPT Γ-point phonons, permittivity and Born charges with their ground state (44 atoms, 30 k-points, 240-point k-mesh for the field's response in a reduced basis): 1.9 h on 32 vCPUs (Intel Xeon)."]}}